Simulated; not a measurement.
{"formula": "LiZn(CO3)(OH)", "space_group": "Pmn2_1", "property": "point defect", "of": {"defect": "Cl on O's site", "site": ["O", "2a", 0, 0.5258, 0.9436]}, "method": {"name": "r²SCAN supercell at one k-point, searched from several starting structures in PBEsol, relaxed in VASP, given its energies by single points in our DFT code, corrected for its size, and set against HSE06's band edges", "program": "VASP 6.6.1 for the supercells' structures, with our DFT code for their energies, our DFT code for the band edges and the permittivity, and pydefect 0.10.1 for the correction", "known_error": "Twenty donors' levels were 0.15 eV from measured ones on average, but the seven deeper than 0.1 eV were 0.4 off and the worst 1.4; formation energies were 0.5 eV off for Schottky and Frenkel pairs, nearly all in halides, and a like calculation of neutral oxygen vacancies was 0.8 eV off. All those tests but the oxygen vacancies' had VASP's energies for the supercells, and not our DFT code's. The cells weren't relaxed again in our DFT code, which would usually change the energies only slightly."}, "notes": ["The remaining notes are on the crystal's structure and ground state.", "The gap in r²SCAN is typically 20 to 30% too narrow, by our tests."], "caution": "Some of these results are doubtful; see the notes after them.", "values": {"host_band_gap_eV": 5.92, "stable_charges": [1, -1], "transition_levels": [{"charges": "+1/-1", "above_valence_band_eV": 4.31, "below_conduction_band_eV": 1.62}], "formation_energy_with_fermi_level_at_valence_band_top_eV": {"+1": -1.35, "-1": 7.27}, "formation_energy_with_fermi_level_in_mid_gap_eV": 1.61, "growth_for_these_energies": {"favours_the_defect": "most", "chemical_potentials_from_elements_at_0_K_eV": {"Cl": -1.32, "O": -1.72}, "in_equilibrium_with": ["H₂ gas at 1000 K and 1 bar", "solid Li₂CO₃ from the Materials Project", "solid ZnCO₃ from the Materials Project", "solid Zn(OH)Cl (structure by analogy)"]}}, "structure": {"cell": {"a": 3.305, "b": 5.292, "c": 9.531}, "sites": [["Li", "2a", 0, 0.1668, 0], ["Zn", "2a", 0, 0.4295, 0.338], ["H", "2a", 0, 0.6283, 0.029], ["C", "2a", 0, 0.9413, 0.2715], ["O", "2a", 0, 0.1485, 0.1996], ["O", "2a", 0, 0.5258, 0.9436], ["O", "2a", 0, 0.728, 0.2079], ["O", "2a", 0, 0.9549, 0.4061]], "relaxed_in": "r²SCAN", "starting_structure": "a calculated one from the Open Quantum Materials Database"}, "ground_state": {"method": "r²SCAN", "program": "our DFT code", "energy_above_hull_meV_per_atom": 0, "magnetic_order": "none"}, "notes_on_the_results": {"notes": ["Charges from +1 to −1 were calculated, in a supercell of 96 atoms whose images lie 10.6 Å apart. There, at one mean-value k-point, away from Γ, VASP relaxed 13 defect structures with PBEsol, and then, with r²SCAN, the best at each charge that the defect held. A relaxation stops, often at its first step in the second functional, once it is predicted to gain under 4 meV more in the first or 8 meV in the second, and that gain is counted. One that runs out of steps may have up to 50 meV left. The size correction (after Kumagai and Oba) uses a static permittivity of 4.6 to 7.7 by axis. Of three sites it is on the one that is lowest at a charge of +1, by 1.05 and 1.41 eV in PBEsol. Its other charges were started only there, and on another site its levels may differ. Of the four sites that O has, only three were calculated.", "Aligned by the mean electrostatic potential, HSE06's valence-band top lies 0.94 eV below r²SCAN's, and its conduction-band bottom 0.46 eV above r²SCAN's, whose gap is 4.52 eV with the supercell's settings. Unless it is said below, a deep level stays put while those edges move, so its depth changes by that edge's shift.", "The formation energies and levels are from single points in our DFT code with r²SCAN, at the same k-point, on the structures that VASP relaxed: the perfect cell's and the defect's at charges of +1, 0 and −1, and also as the trapped electron distorts it. The elements' energies are our DFT code's too, as the chemical potentials are. The structures, the spins, the orbitals that decide which states count and the relaxation that follows a capture are VASP's. So are r²SCAN's own gap and band edges above.", "The level (+1/−1) takes more than one electron at once (negative U), and there the charge 0 lies 0.43 eV higher with its electron self-trapped (and its self-interaction taken out).", "At a charge of +1, it has 1 H at 1.91 Å, 2 Zn at 2.32 Å and 1 Li at 2.41 Å, where O had 1 H at 0.98 Å, 2 Zn at 1.95 Å and 1 Li at 1.97 Å, and one H atom has moved 1.1 Å away from the defect's site. At a charge of −1, it has 2 Zn at 2.24 to 2.27 Å and 1 Li at 2.35 Å, where O had 1 H at 0.98 Å, 2 Zn at 1.95 Å and 1 Li at 1.97 Å (of which 1 H is now 3.19 Å away), and one H atom has moved 2.5 Å away from the defect's site.", "The following capture's numbers are only for information, and aren't settled, since one of its two states is never stable. At a charge of 0 the defect can capture a hole from the valence-band top, which frees 4.74 eV. The atoms then move, by 6.0 amu^½ Å in mass-weighted distance, and give 2.07 eV to phonons, so the emission peaks at 2.66 eV. Of that relaxation, 0.34 eV is the correction for the cell's size, mostly for the ions' polarisation beyond it. The motion and its forces are only those within the cell. By the forces that set off that motion, the phonons' mean energy is 60 meV, and so the Huang–Rhys factor is 34. That makes the band 0.83 eV wide at half its height in the cold, and 0.92 eV at 300 K. The two states' parabolas cross 0.85 eV up, which is the classical barrier to capture without light. Any error in HSE06's gap passes into these energies. This capture is at the level (+1/0), 4.74 eV above the valence-band top and 1.19 eV below the conduction-band bottom. That isn't among the levels above, since the state at a charge of 0 misses being stable by 0.43 eV where it comes nearest. In that state the electron traps itself. It is shared by two Zn, which close from 3.13 to 2.50 Å and hold 32% and 18% of its orbital.", "With the Fermi level at the valence-band top, the formation energy is 3.38 eV at a charge of 0. By these runs that charge is never stable.", "Cl₂, H₂ and O₂ are taken as no richer than at 1000 K and 1 bar, and all else is at 0 K. With the Fermi level less than 1.35 eV above the valence-band top its energy is below zero, so it would form until it had pushed the Fermi level back. The supercell's shape and volume were held, and the strain around this Cl reaches its images, so the formation energies may be too high or too low.", "Only the nearest neighbours are listed, so longer bonds may be left out. HSE06 often makes so wide a gap too narrow, by a few tenths of an eV or, in the widest, by over 2 eV, so levels may lie further from one edge or both than is given, and one just inside the true gap may be missed. The edges' error also passes into the formation energies of charged states, and of those with a shallow or localised carrier."]}, "run_times": {"this_property": ["Our DFT code, r²SCAN single point (16 atoms, 60 k-points): 9 s on 4 vCPUs (Intel Xeon).", "Our DFT code, HSE06 single point with band energies (16 atoms, 30 k-points, bands at 3 k-points): 36 s on 16 vCPUs (AMD EPYC).", "Our DFT code, r²SCAN single point with band energies (16 atoms, 150 k-points, bands at 4 k-points): 14 s on 4 vCPUs (Intel Xeon).", "Our DFT code, r²SCAN DFPT Γ-point phonons, permittivity and Born charges with their ground state (16 atoms, 60 k-points, further k-points of its own for the field's response): 35 s on 16 vCPUs (AMD EPYC).", "pydefect, finite-size charge corrections, 16 runs: 2 to 4 s each on 4 vCPUs, summing to 40 s.", "Our DFT code, r²SCAN single point, 5 runs (96 atoms, 1 k-point): from 21 s (charged cell) to 42 s (spin-polarised) on 4 vCPUs (Intel Xeon), summing to 2.4 min.", "Our DFT code, r²SCAN single point with band energies (16 atoms, 150 k-points, bands at 16 k-points): 19 s on 4 vCPUs (Intel Xeon).", "Its runs, timed or not, include those on the perfect crystal, and any on an element, but not those behind its hull of competing phases."]}}